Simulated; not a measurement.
{"material": "amorphous Lu₂Zr₂O₇ on GaN", "family": "amorphous insulators on GaN and silicon carbide", "design": {"channel": "GaN", "host": "Lu", "guest": "Zr", "share": 0.5, "nitrogen": 0}, "what": "one periodic stack of amorphous Lu₂Zr₂O₇ and GaN(0001), with two interfaces", "formula": "Ga120Lu20Zr20H18N120O79", "method": "Quenched from the melt with the learned potential PET-MAD, and partly relaxed in r²SCAN with the channel's inner planes held. The barriers use this stack's line-up, HSE06 edges for the channel, and dielectric-dependent PBE0 edges for the vibrating glass. The channel is two mirrored halves, whose backs are capped with hydrogen and face each other across a gap.", "check_against_measurements": {"summary": "Barriers for holes were compared with 18 photoemission values from three groups, mostly of simple oxides on GaN. A change of insulator within one group's values was 0.63 eV off, against 1.03 eV for predicting no change, but among the metal oxides alone it was hardly better than predicting no change. Barriers for electrons failed the same check (1.6 eV off, no better than no change), and oxynitrides, the interface's own dipole and the other properties are unchecked.", "properties": {"barrier for holes": {"bar": "missed, with an error in a change of 0.63 eV, where 0.5 was allowed and predicting no change gives 1.03", "least_change_taken_as_resolved": "0.65 eV"}}, "failed": {"barrier for electrons": "an error in a change of 1.63 eV, against a bar of 0.50 and 1.60 for predicting no change"}}, "known_limit": "Against 12 measured cases on GaN and SiC, ten of this method's conduction edges were within about 0.8 eV, as often high as low. MgO's was about 3 eV too low, and that of an oxide of Al and Ti 1.5 eV too high. So a change in the barrier for electrons between insulators was no better than predicting none.", "caveats": ["By our own rule, a cell is partly crystallised if its cations' strongest Bragg peak is over half a perfect crystal's. Glassy ones have 0.15 to 0.4 of it, and some lie between.", "The hybrid's gaps of these glasses can miss those of real films by about 2 eV either way. Silica's is 9.9 eV against a measured 8.9 (Afanas'ev and Stesmans, 2000), and MgO's barriers on GaN are 2.3 eV for holes and 0.1 for electrons, against a measured 1.2 and 2.8 (Supardan and colleagues, 2019)."], "against_photoemission": "This very pair wasn't compared. In the check's ZrO₂ on GaN, the insulator's conduction edge over the channel's valence edge is 0.32 eV below one group's measured value, and the barrier for holes is 0.75 eV above one group's measured value. This design may miss by another amount.", "quench_ps": 13.8, "partly_crystallised": false, "strongest_bragg_peak_of_the_cations": 0.307, "barriers_ev": {"electrons": 1.776, "holes": 0.917}, "r2scan_gap_at_one_k_point_ev": 1.785, "largest_force_left_ev_angstrom": 0.071, "structure_from_learned_potential": {"lattice_angstrom": [[9.567, 5.524, 0.0], [-9.567, 5.524, 0.0], [0.0, 0.0, 46.453]], "sites_fractional": [["Ga", 0.0034, 0.5049, 0.605], ["Ga", 0.1717, 0.8393, 0.6043], ["Ga", 0.9988, 0.004, 0.6046], ["Ga", 0.1634, 0.3335, 0.6022], ["Ga", 0.3346, 0.6687, 0.6029], ["Ga", 0.3316, 0.1705, 0.6046], ["Ga", 0.5033, 0.5036, 0.6057], ["Ga", 0.6689, 0.8353, 0.6044], ["Ga", 0.501, 0.0081, 0.6027], ["Ga", 0.6681, 0.3374, 0.6029], ["Ga", 0.8352, 0.6693, 0.6055], ["Ga", 0.8279, 0.1662, 0.6042], ["N", 0.1686, 0.6715, 0.5902], ["N", 0.3331, 0.0044, 0.5898], ["N", 0.1654, 0.1675, 0.5898], ["N", 0.3352, 0.5011, 0.5903], ["N", 0.5017, 0.8378, 0.5908], ["N", 0.4992, 0.3367, 0.5908], ["N", 0.6692, 0.6685, 0.5909], ["N", 0.8326, 0.0011, 0.5898], ["N", 0.6669, 0.1713, 0.5891], ["N", 0.8379, 0.5066, 0.5902], ["N", 0.0019, 0.8362, 0.5918], ["N", 0.9961, 0.3355, 0.5905], ["Ga", 0.1665, 0.6672, 0.5482], ["Ga", 0.3331, 0.0005, 0.548], ["Ga", 0.1665, 0.1662, 0.548], ["Ga", 0.3342, 0.5, 0.5482], ["Ga", 0.5007, 0.8341, 0.5483], ["Ga", 0.4996, 0.3338, 0.5485], ["Ga", 0.6671, 0.6666, 0.5486], ["Ga", 0.8334, 0.0001, 0.5482], ["Ga", 0.6671, 0.1674, 0.5477], ["Ga", 0.8345, 0.5014, 0.5484], ["Ga", 0.0001, 0.8335, 0.5489], ["Ga", 0.9989, 0.3336, 0.5483], ["N", 0.0, 0.5, 0.5343], ["N", 0.1667, 0.8333, 0.5343], ["N", 0.0, 0.0, 0.5343], ["N", 0.1667, 0.3333, 0.5343], ["N", 0.3333, 0.6667, 0.5343], ["N", 0.3333, 0.1667, 0.5343], ["N", 0.5, 0.5, 0.5343], ["N", 0.6667, 0.8333, 0.5343], ["N", 0.5, 0.0, 0.5343], ["N", 0.6667, 0.3333, 0.5343], ["N", 0.8333, 0.6667, 0.5343], ["N", 0.8333, 0.1667, 0.5343], ["Ga", 0.0, 0.5, 0.4922], ["Ga", 0.1667, 0.8333, 0.4922], ["Ga", 0.0, 0.0, 0.4922], ["Ga", 0.1667, 0.3333, 0.4922], ["Ga", 0.3333, 0.6667, 0.4922], ["Ga", 0.3333, 0.1667, 0.4922], ["Ga", 0.5, 0.5, 0.4922], ["Ga", 0.6667, 0.8333, 0.4922], ["Ga", 0.5, 0.0, 0.4922], ["Ga", 0.6667, 0.3333, 0.4922], ["Ga", 0.8333, 0.6667, 0.4922], ["Ga", 0.8333, 0.1667, 0.4922], ["N", 0.1667, 0.6667, 0.4784], ["N", 0.3333, 1.0, 0.4784], ["N", 0.1667, 0.1667, 0.4784], ["N", 0.3333, 0.5, 0.4784], ["N", 0.5, 0.8333, 0.4784], ["N", 0.5, 0.3333, 0.4784], ["N", 0.6667, 0.6667, 0.4784], ["N", 0.8333, 1.0, 0.4784], ["N", 0.6667, 0.1667, 0.4784], ["N", 0.8333, 0.5, 0.4784], ["N", 0.0, 0.8333, 0.4784], ["N", 1.0, 0.3333, 0.4784], ["Ga", 0.1667, 0.6667, 0.4363], ["Ga", 0.3333, 1.0, 0.4363], ["Ga", 0.1667, 0.1667, 0.4363], ["Ga", 0.3333, 0.5, 0.4363], ["Ga", 0.5, 0.8333, 0.4363], ["Ga", 0.5, 0.3333, 0.4363], ["Ga", 0.6667, 0.6667, 0.4363], ["Ga", 0.8333, 1.0, 0.4363], ["Ga", 0.6667, 0.1667, 0.4363], ["Ga", 0.8333, 0.5, 0.4363], ["Ga", 0.0, 0.8333, 0.4363], ["Ga", 1.0, 0.3333, 0.4363], ["N", 0.0, 0.5, 0.4225], ["N", 0.1667, 0.8333, 0.4225], ["N", 0.0, 0.0, 0.4225], ["N", 0.1667, 0.3333, 0.4225], ["N", 0.3333, 0.6667, 0.4225], ["N", 0.3333, 0.1667, 0.4225], ["N", 0.5, 0.5, 0.4225], ["N", 0.6667, 0.8333, 0.4225], ["N", 0.5, 0.0, 0.4225], ["N", 0.6667, 0.3333, 0.4225], ["N", 0.8333, 0.6667, 0.4225], ["N", 0.8333, 0.1667, 0.4225], ["Ga", 0.0, 0.5, 0.3804], ["Ga", 0.1667, 0.8333, 0.3804], ["Ga", 0.0, 0.0, 0.3804], ["Ga", 0.1667, 0.3333, 0.3804], ["Ga", 0.3333, 0.6667, 0.3804], ["Ga", 0.3333, 0.1667, 0.3804], ["Ga", 0.5, 0.5, 0.3804], ["Ga", 0.6667, 0.8333, 0.3804], ["Ga", 0.5, 0.0, 0.3804], ["Ga", 0.6667, 0.3333, 0.3804], ["Ga", 0.8333, 0.6667, 0.3804], ["Ga", 0.8333, 0.1667, 0.3804], ["N", 0.1667, 0.6667, 0.3666], ["N", 0.3333, 1.0, 0.3666], ["N", 0.1667, 0.1667, 0.3666], ["N", 0.3333, 0.5, 0.3666], ["N", 0.5, 0.8333, 0.3666], ["N", 0.5, 0.3333, 0.3666], ["N", 0.6667, 0.6667, 0.3666], ["N", 0.8333, 1.0, 0.3666], ["N", 0.6667, 0.1667, 0.3666], ["N", 0.8333, 0.5, 0.3666], ["N", 0.0, 0.8333, 0.3666], ["N", 1.0, 0.3333, 0.3666], ["H", 0.3333, 1.0, 0.3446], ["H", 0.1667, 0.1667, 0.3446], ["H", 0.3333, 0.5, 0.3446], ["H", 0.5, 0.8333, 0.3446], ["H", 0.6667, 0.6667, 0.3446], ["H", 0.6667, 0.1667, 0.3446], ["H", 0.8333, 0.5, 0.3446], ["H", 0.0, 0.8333, 0.3446], ["H", 1.0, 0.3333, 0.3446], ["Ga", 0.9955, 0.5009, 0.0033], ["Ga", 0.1611, 0.8302, 0.9969], ["Ga", 0.9956, 0.0029, 0.9939], ["Ga", 0.1656, 0.3392, 0.9992], ["Ga", 0.3388, 0.687, 0.0013], ["Ga", 0.3277, 0.164, 0.9983], ["Ga", 0.4973, 0.502, 0.0034], ["Ga", 0.6684, 0.8361, 0.0018], ["Ga", 0.4835, 0.9791, 0.001], ["Ga", 0.6615, 0.3305, 0.0075], ["Ga", 0.831, 0.6673, 1.0], ["Ga", 0.8341, 0.1673, 0.9999], ["N", 0.1631, 0.6686, 0.0141], ["N", 0.3264, 0.998, 0.013], ["N", 0.1629, 0.1694, 0.0119], ["N", 0.3302, 0.5092, 0.0132], ["N", 0.5086, 0.835, 0.0178], ["N", 0.4938, 0.3299, 0.0145], ["N", 0.6672, 0.6678, 0.0147], ["N", 0.8354, 0.0027, 0.0134], ["N", 0.6577, 0.1586, 0.0115], ["N", 0.8267, 0.4995, 0.0154], ["N", 0.9968, 0.8366, 0.0121], ["N", 0.9986, 0.3348, 0.0145], ["Ga", 0.167, 0.6684, 0.056], ["Ga", 0.3314, 0.9995, 0.0553], ["Ga", 0.1649, 0.166, 0.0545], ["Ga", 0.3317, 0.5012, 0.0558], ["Ga", 0.5014, 0.8331, 0.058], ["Ga", 0.497, 0.332, 0.057], ["Ga", 0.6677, 0.6677, 0.0564], ["Ga", 0.8351, 0.0001, 0.0553], ["Ga", 0.6658, 0.1632, 0.0561], ["Ga", 0.8338, 0.502, 0.0574], ["Ga", 0.0005, 0.8353, 0.0544], ["Ga", 0.0006, 0.3331, 0.0562], ["N", 0.0, 0.5, 0.0697], ["N", 0.1667, 0.8333, 0.0697], ["N", 0.0, 0.0, 0.0697], ["N", 0.1667, 0.3333, 0.0697], ["N", 0.3333, 0.6667, 0.0697], ["N", 0.3333, 0.1667, 0.0697], ["N", 0.5, 0.5, 0.0697], ["N", 0.6667, 0.8333, 0.0697], ["N", 0.5, 0.0, 0.0697], ["N", 0.6667, 0.3333, 0.0697], ["N", 0.8333, 0.6667, 0.0697], ["N", 0.8333, 0.1667, 0.0697], ["Ga", 0.0, 0.5, 0.1118], ["Ga", 0.1667, 0.8333, 0.1118], ["Ga", 0.0, 0.0, 0.1118], ["Ga", 0.1667, 0.3333, 0.1118], ["Ga", 0.3333, 0.6667, 0.1118], ["Ga", 0.3333, 0.1667, 0.1118], ["Ga", 0.5, 0.5, 0.1118], ["Ga", 0.6667, 0.8333, 0.1118], ["Ga", 0.5, 0.0, 0.1118], ["Ga", 0.6667, 0.3333, 0.1118], ["Ga", 0.8333, 0.6667, 0.1118], ["Ga", 0.8333, 0.1667, 0.1118], ["N", 0.1667, 0.6667, 0.1256], ["N", 0.3333, 1.0, 0.1256], ["N", 0.1667, 0.1667, 0.1256], ["N", 0.3333, 0.5, 0.1256], ["N", 0.5, 0.8333, 0.1256], ["N", 0.5, 0.3333, 0.1256], ["N", 0.6667, 0.6667, 0.1256], ["N", 0.8333, 1.0, 0.1256], ["N", 0.6667, 0.1667, 0.1256], ["N", 0.8333, 0.5, 0.1256], ["N", 0.0, 0.8333, 0.1256], ["N", 1.0, 0.3333, 0.1256], ["Ga", 0.1667, 0.6667, 0.1677], ["Ga", 0.3333, 1.0, 0.1677], ["Ga", 0.1667, 0.1667, 0.1677], ["Ga", 0.3333, 0.5, 0.1677], ["Ga", 0.5, 0.8333, 0.1677], ["Ga", 0.5, 0.3333, 0.1677], ["Ga", 0.6667, 0.6667, 0.1677], ["Ga", 0.8333, 1.0, 0.1677], ["Ga", 0.6667, 0.1667, 0.1677], ["Ga", 0.8333, 0.5, 0.1677], ["Ga", 0.0, 0.8333, 0.1677], ["Ga", 1.0, 0.3333, 0.1677], ["N", 0.0, 0.5, 0.1815], ["N", 0.1667, 0.8333, 0.1815], ["N", 0.0, 0.0, 0.1815], ["N", 0.1667, 0.3333, 0.1815], ["N", 0.3333, 0.6667, 0.1815], ["N", 0.3333, 0.1667, 0.1815], ["N", 0.5, 0.5, 0.1815], ["N", 0.6667, 0.8333, 0.1815], ["N", 0.5, 0.0, 0.1815], ["N", 0.6667, 0.3333, 0.1815], ["N", 0.8333, 0.6667, 0.1815], ["N", 0.8333, 0.1667, 0.1815], ["Ga", 0.0, 0.5, 0.2236], ["Ga", 0.1667, 0.8333, 0.2236], ["Ga", 0.0, 0.0, 0.2236], ["Ga", 0.1667, 0.3333, 0.2236], ["Ga", 0.3333, 0.6667, 0.2236], ["Ga", 0.3333, 0.1667, 0.2236], ["Ga", 0.5, 0.5, 0.2236], ["Ga", 0.6667, 0.8333, 0.2236], ["Ga", 0.5, 0.0, 0.2236], ["Ga", 0.6667, 0.3333, 0.2236], ["Ga", 0.8333, 0.6667, 0.2236], ["Ga", 0.8333, 0.1667, 0.2236], ["N", 0.1667, 0.6667, 0.2374], ["N", 0.3333, 1.0, 0.2374], ["N", 0.1667, 0.1667, 0.2374], ["N", 0.3333, 0.5, 0.2374], ["N", 0.5, 0.8333, 0.2374], ["N", 0.5, 0.3333, 0.2374], ["N", 0.6667, 0.6667, 0.2374], ["N", 0.8333, 1.0, 0.2374], ["N", 0.6667, 0.1667, 0.2374], ["N", 0.8333, 0.5, 0.2374], ["N", 0.0, 0.8333, 0.2374], ["N", 1.0, 0.3333, 0.2374], ["H", 0.3333, 1.0, 0.2594], ["H", 0.1667, 0.1667, 0.2594], ["H", 0.3333, 0.5, 0.2594], ["H", 0.5, 0.8333, 0.2594], ["H", 0.6667, 0.6667, 0.2594], ["H", 0.6667, 0.1667, 0.2594], ["H", 0.8333, 0.5, 0.2594], ["H", 0.0, 0.8333, 0.2594], ["H", 1.0, 0.3333, 0.2594], ["Lu", 0.5439, 0.5912, 0.7727], ["O", 0.0397, 0.8008, 0.781], ["Zr", 0.2354, 0.1568, 0.7199], ["Zr", 0.8409, 0.3983, 0.7817], ["O", 0.0833, 0.5534, 0.9146], ["O", 0.6878, 0.515, 0.6962], ["Lu", 0.6237, 0.9643, 0.6665], ["Lu", 0.861, 0.8296, 0.8737], ["Lu", 0.1921, 0.4318, 0.731], ["O", 0.9927, 0.5304, 0.8079], ["O", 0.7711, 0.2542, 0.8592], ["O", 0.0186, 0.3357, 0.7006], ["O", 0.1851, 0.2534, 0.7539], ["O", 0.8328, 0.5205, 0.7494], ["O", 0.2722, 0.5966, 0.6983], ["O", 0.351, 0.4207, 0.8653], ["Zr", 0.6724, 0.5186, 0.8351], ["O", 0.4854, 0.1004, 0.87], ["O", 0.8052, 0.1367, 0.6431], ["O", 0.3233, 0.1643, 0.959], ["O", 0.1913, 0.8544, 0.6459], ["O", 0.0165, 0.5335, 0.6451], ["O", 0.1502, 0.3261, 0.6417], ["O", 0.4982, 0.4972, 0.9646], ["O", 0.1587, 0.2573, 0.8117], ["O", 0.9534, 0.9687, 0.76], ["Zr", 0.5887, 0.1814, 0.8319], ["O", 0.8152, 0.4633, 0.9101], ["Lu", 0.6729, 0.2429, 0.8993], ["O", 0.6942, 0.3661, 0.6412], ["O", 0.9924, 0.0057, 0.6443], ["Zr", 0.2746, 0.9048, 0.7733], ["O", 0.9721, 0.8578, 0.8335], ["Zr", 0.0463, 0.7188, 0.8239], ["O", 0.8696, 0.7916, 0.7073], ["Zr", 0.0064, 0.372, 0.9391], ["Lu", 0.4169, 0.8902, 0.9278], ["O", 0.5062, 0.523, 0.6459], ["Lu", 0.3156, 0.4711, 0.665], ["O", 0.2487, 0.1824, 0.904], ["Zr", 0.493, 0.6465, 0.8782], ["O", 0.6792, 0.3695, 0.8088], ["O", 0.7, 0.795, 0.9068], ["Lu", 0.9842, 0.1762, 0.6672], ["O", 0.131, 0.6909, 0.8601], ["Lu", 0.9686, 0.4859, 0.8731], ["O", 0.4398, 0.4698, 0.8093], ["O", 0.861, 0.0206, 0.8133], ["O", 0.3662, 0.6545, 0.8445], ["Lu", 0.9962, 0.1776, 0.7784], ["O", 0.1732, 0.3644, 0.9581], ["O", 0.0256, 0.0733, 0.7047], ["Lu", 0.414, 0.7725, 0.7273], ["Lu", 0.3335, 0.341, 0.9359], ["Lu", 0.8002, 0.0282, 0.9267], ["O", 0.5058, 0.0334, 0.6423], ["Lu", 0.3398, 0.2616, 0.787], ["O", 0.5544, 0.9859, 0.8243], ["Zr", 0.9661, 0.6411, 0.932], ["O", 0.8941, 0.2538, 0.9069], ["O", 0.5034, 0.3944, 0.7548], ["O", 0.7974, 0.0763, 0.7523], ["O", 0.4416, 0.7827, 0.8938], ["O", 0.3712, 0.5947, 0.7542], ["Lu", 0.3642, 0.2198, 0.8654], ["Zr", 0.6193, 0.3588, 0.7253], ["Zr", 0.8317, 0.4885, 0.6679], ["O", 0.6593, 0.6833, 0.8541], ["O", 0.3936, 0.8759, 0.688], ["Zr", 0.8934, 0.17, 0.8468], ["O", 0.6575, 0.829, 0.9618], ["Zr", 0.2615, 0.4512, 0.8328], ["O", 0.2062, 0.7598, 0.7432], ["O", 0.4443, 0.1994, 0.7046], ["O", 0.1167, 0.8066, 0.9582], ["Zr", 0.8739, 0.8495, 0.7954], ["O", 0.8785, 0.0349, 0.877], ["O", 0.6186, 0.8012, 0.7072], ["O", 0.756, 0.3254, 0.697], ["O", 0.9605, 0.4926, 0.9647], ["O", 0.6621, 0.8253, 0.6444], ["O", 0.2853, 0.3429, 0.702], ["O", 0.8064, 0.6433, 0.9597], ["O", 0.9861, 0.3531, 0.758], ["Zr", 0.373, 0.0546, 0.6704], ["O", 0.7949, 0.2029, 0.8047], ["Zr", 0.6493, 0.6658, 0.9411], ["O", 0.38, 0.8318, 0.9725], ["Lu", 0.6687, 0.6744, 0.6733], ["O", 0.6898, 0.2511, 0.7511], ["O", 0.4871, 0.5339, 0.9131], ["Zr", 0.8405, 0.2441, 0.7228], ["O", 0.7885, 0.0717, 0.6975], ["O", 0.9717, 0.7974, 0.9079], ["O", 0.5813, 0.3608, 0.865], ["O", 0.6706, 0.8196, 0.7781], ["O", 0.3252, 0.16, 0.644], ["Lu", 0.9888, 0.7137, 0.7347], ["Lu", 0.3485, 0.8482, 0.8589], ["O", 0.1985, 0.9774, 0.6978], ["Zr", 0.831, 0.9412, 0.7232], ["O", 0.2568, 0.8543, 0.8157], ["Lu", 0.1558, 0.9873, 0.9286], ["O", 0.0223, 0.6647, 0.6916], ["O", 0.6202, 0.0614, 0.9252], ["O", 0.8395, 0.6758, 0.6474], ["O", 0.473, 0.9265, 0.7644], ["O", 0.2814, 0.9232, 0.9042], ["O", 0.8593, 0.5911, 0.8519], ["O", 0.0587, 0.3637, 0.8523], ["O", 0.7423, 0.6416, 0.7975], ["O", 0.863, 0.1896, 0.9614], ["Lu", 0.0198, 0.8679, 0.6705], ["O", 0.3981, 0.1707, 0.8214], ["Zr", 0.6549, 0.9897, 0.7866], ["Zr", 0.2018, 0.6951, 0.67], ["O", 0.3158, 0.6506, 0.6425], ["O", 0.9846, 0.0078, 0.9543], ["O", 0.288, 0.0815, 0.7589]]}, "structure_after_r2scan": {"lattice_angstrom": [[9.567, 5.524, 0.0], [-9.567, 5.524, 0.0], [0.0, 0.0, 46.453]], "sites_fractional": [["Ga", 0.0038, 0.5027, 0.6046], ["Ga", 0.1726, 0.8367, 0.6044], ["Ga", 1.0, 0.0015, 0.6047], ["Ga", 0.1643, 0.3312, 0.6022], ["Ga", 0.3343, 0.6655, 0.6029], ["Ga", 0.3329, 0.1676, 0.6044], ["Ga", 0.5037, 0.5015, 0.6054], ["Ga", 0.6695, 0.833, 0.6041], ["Ga", 0.5024, 0.0058, 0.6027], ["Ga", 0.6691, 0.3353, 0.6026], ["Ga", 0.8363, 0.6674, 0.6054], ["Ga", 0.8298, 0.1642, 0.6044], ["N", 0.1692, 0.6695, 0.5901], ["N", 0.3342, 0.0018, 0.5897], ["N", 0.1664, 0.1654, 0.5898], ["N", 0.3357, 0.4988, 0.5902], ["N", 0.5019, 0.835, 0.5908], ["N", 0.5001, 0.3347, 0.5907], ["N", 0.6699, 0.6664, 0.5908], ["N", 0.834, 0.9992, 0.5898], ["N", 0.6687, 0.1692, 0.5891], ["N", 0.8387, 0.5051, 0.59], ["N", 0.0032, 0.8343, 0.5916], ["N", 0.9974, 0.3335, 0.5904], ["Ga", 0.1666, 0.6671, 0.5483], ["Ga", 0.3332, 0.0002, 0.5481], ["Ga", 0.1666, 0.166, 0.5482], ["Ga", 0.3342, 0.4997, 0.5482], ["Ga", 0.5006, 0.8338, 0.5485], ["Ga", 0.4996, 0.3336, 0.5486], ["Ga", 0.6673, 0.6664, 0.5486], ["Ga", 0.8336, 0.0, 0.5483], ["Ga", 0.6674, 0.1672, 0.5478], ["Ga", 0.8346, 0.5014, 0.5484], ["Ga", 0.0003, 0.8333, 0.549], ["Ga", 0.9989, 0.3334, 0.5484], ["N", 0.0, 0.5, 0.5343], ["N", 0.1667, 0.8333, 0.5343], ["N", 0.0, 0.0, 0.5343], ["N", 0.1667, 0.3333, 0.5343], ["N", 0.3333, 0.6667, 0.5343], ["N", 0.3333, 0.1667, 0.5343], ["N", 0.5, 0.5, 0.5343], ["N", 0.6667, 0.8333, 0.5343], ["N", 0.5, 0.0, 0.5343], ["N", 0.6667, 0.3333, 0.5343], ["N", 0.8333, 0.6667, 0.5343], ["N", 0.8333, 0.1667, 0.5343], ["Ga", 0.0, 0.5, 0.4922], ["Ga", 0.1667, 0.8333, 0.4922], ["Ga", 0.0, 0.0, 0.4922], ["Ga", 0.1667, 0.3333, 0.4922], ["Ga", 0.3333, 0.6667, 0.4922], ["Ga", 0.3333, 0.1667, 0.4922], ["Ga", 0.5, 0.5, 0.4922], ["Ga", 0.6667, 0.8333, 0.4922], ["Ga", 0.5, 0.0, 0.4922], ["Ga", 0.6667, 0.3333, 0.4922], ["Ga", 0.8333, 0.6667, 0.4922], ["Ga", 0.8333, 0.1667, 0.4922], ["N", 0.1667, 0.6667, 0.4784], ["N", 0.3333, 1.0, 0.4784], ["N", 0.1667, 0.1667, 0.4784], ["N", 0.3333, 0.5, 0.4784], ["N", 0.5, 0.8333, 0.4784], ["N", 0.5, 0.3333, 0.4784], ["N", 0.6667, 0.6667, 0.4784], ["N", 0.8333, 1.0, 0.4784], ["N", 0.6667, 0.1667, 0.4784], ["N", 0.8333, 0.5, 0.4784], ["N", 0.0, 0.8333, 0.4784], ["N", 1.0, 0.3333, 0.4784], ["Ga", 0.1667, 0.6667, 0.4363], ["Ga", 0.3333, 1.0, 0.4363], ["Ga", 0.1667, 0.1667, 0.4363], ["Ga", 0.3333, 0.5, 0.4363], ["Ga", 0.5, 0.8333, 0.4363], ["Ga", 0.5, 0.3333, 0.4363], ["Ga", 0.6667, 0.6667, 0.4363], ["Ga", 0.8333, 1.0, 0.4363], ["Ga", 0.6667, 0.1667, 0.4363], ["Ga", 0.8333, 0.5, 0.4363], ["Ga", 0.0, 0.8333, 0.4363], ["Ga", 1.0, 0.3333, 0.4363], ["N", 0.0, 0.5, 0.4225], ["N", 0.1667, 0.8333, 0.4225], ["N", 0.0, 0.0, 0.4225], ["N", 0.1667, 0.3333, 0.4225], ["N", 0.3333, 0.6667, 0.4225], ["N", 0.3333, 0.1667, 0.4225], ["N", 0.5, 0.5, 0.4225], ["N", 0.6667, 0.8333, 0.4225], ["N", 0.5, 0.0, 0.4225], ["N", 0.6667, 0.3333, 0.4225], ["N", 0.8333, 0.6667, 0.4225], ["N", 0.8333, 0.1667, 0.4225], ["Ga", 0.0, 0.5, 0.3804], ["Ga", 0.1667, 0.8333, 0.3804], ["Ga", 0.0, 0.0, 0.3804], ["Ga", 0.1667, 0.3333, 0.3804], ["Ga", 0.3333, 0.6667, 0.3804], ["Ga", 0.3333, 0.1667, 0.3804], ["Ga", 0.5, 0.5, 0.3804], ["Ga", 0.6667, 0.8333, 0.3804], ["Ga", 0.5, 0.0, 0.3804], ["Ga", 0.6667, 0.3333, 0.3804], ["Ga", 0.8333, 0.6667, 0.3804], ["Ga", 0.8333, 0.1667, 0.3804], ["N", 0.1667, 0.6667, 0.3666], ["N", 0.3333, 1.0, 0.3666], ["N", 0.1667, 0.1667, 0.3666], ["N", 0.3333, 0.5, 0.3666], ["N", 0.5, 0.8333, 0.3666], ["N", 0.5, 0.3333, 0.3666], ["N", 0.6667, 0.6667, 0.3666], ["N", 0.8333, 1.0, 0.3666], ["N", 0.6667, 0.1667, 0.3666], ["N", 0.8333, 0.5, 0.3666], ["N", 0.0, 0.8333, 0.3666], ["N", 1.0, 0.3333, 0.3666], ["H", 0.3333, 1.0, 0.3446], ["H", 0.1667, 0.1667, 0.3446], ["H", 0.3333, 0.5, 0.3446], ["H", 0.5, 0.8333, 0.3446], ["H", 0.6667, 0.6667, 0.3446], ["H", 0.6667, 0.1667, 0.3446], ["H", 0.8333, 0.5, 0.3446], ["H", 0.0, 0.8333, 0.3446], ["H", 1.0, 0.3333, 0.3446], ["Ga", 0.999, 0.499, 0.003], ["Ga", 0.1626, 0.8289, 0.9966], ["Ga", 0.9959, 0.0011, 0.9952], ["Ga", 0.1653, 0.3375, 0.9986], ["Ga", 0.3411, 0.6873, 0.9998], ["Ga", 0.3272, 0.162, 0.9987], ["Ga", 0.4982, 0.4964, 0.0029], ["Ga", 0.669, 0.8345, 0.0019], ["Ga", 0.4853, 0.9781, 0.9996], ["Ga", 0.6623, 0.3297, 0.0068], ["Ga", 0.8331, 0.6644, 0.999], ["Ga", 0.8356, 0.1674, 0.9989], ["N", 0.1666, 0.6683, 0.0138], ["N", 0.328, 0.9957, 0.0127], ["N", 0.1627, 0.1684, 0.0123], ["N", 0.3327, 0.508, 0.0121], ["N", 0.5083, 0.8337, 0.0174], ["N", 0.4939, 0.3258, 0.0152], ["N", 0.6683, 0.665, 0.0142], ["N", 0.8353, 0.0023, 0.0134], ["N", 0.6591, 0.1578, 0.0111], ["N", 0.8293, 0.4979, 0.0149], ["N", 0.9978, 0.8342, 0.0119], ["N", 0.9996, 0.3327, 0.0146], ["Ga", 0.1677, 0.6685, 0.0557], ["Ga", 0.3318, 0.9991, 0.055], ["Ga", 0.1649, 0.1663, 0.0546], ["Ga", 0.3319, 0.5015, 0.0552], ["Ga", 0.5011, 0.833, 0.0576], ["Ga", 0.4973, 0.3315, 0.0571], ["Ga", 0.6679, 0.6673, 0.056], ["Ga", 0.8349, 0.0003, 0.0553], ["Ga", 0.6656, 0.1629, 0.0557], ["Ga", 0.834, 0.5018, 0.057], ["Ga", 0.0004, 0.8347, 0.0544], ["Ga", 0.0006, 0.3327, 0.0561], ["N", 0.0, 0.5, 0.0697], ["N", 0.1667, 0.8333, 0.0697], ["N", 0.0, 0.0, 0.0697], ["N", 0.1667, 0.3333, 0.0697], ["N", 0.3333, 0.6667, 0.0697], ["N", 0.3333, 0.1667, 0.0697], ["N", 0.5, 0.5, 0.0697], ["N", 0.6667, 0.8333, 0.0697], ["N", 0.5, 0.0, 0.0697], ["N", 0.6667, 0.3333, 0.0697], ["N", 0.8333, 0.6667, 0.0697], ["N", 0.8333, 0.1667, 0.0697], ["Ga", 0.0, 0.5, 0.1118], ["Ga", 0.1667, 0.8333, 0.1118], ["Ga", 0.0, 0.0, 0.1118], ["Ga", 0.1667, 0.3333, 0.1118], ["Ga", 0.3333, 0.6667, 0.1118], ["Ga", 0.3333, 0.1667, 0.1118], ["Ga", 0.5, 0.5, 0.1118], ["Ga", 0.6667, 0.8333, 0.1118], ["Ga", 0.5, 0.0, 0.1118], ["Ga", 0.6667, 0.3333, 0.1118], ["Ga", 0.8333, 0.6667, 0.1118], ["Ga", 0.8333, 0.1667, 0.1118], ["N", 0.1667, 0.6667, 0.1256], ["N", 0.3333, 1.0, 0.1256], ["N", 0.1667, 0.1667, 0.1256], ["N", 0.3333, 0.5, 0.1256], ["N", 0.5, 0.8333, 0.1256], ["N", 0.5, 0.3333, 0.1256], ["N", 0.6667, 0.6667, 0.1256], ["N", 0.8333, 1.0, 0.1256], ["N", 0.6667, 0.1667, 0.1256], ["N", 0.8333, 0.5, 0.1256], ["N", 0.0, 0.8333, 0.1256], ["N", 1.0, 0.3333, 0.1256], ["Ga", 0.1667, 0.6667, 0.1677], ["Ga", 0.3333, 1.0, 0.1677], ["Ga", 0.1667, 0.1667, 0.1677], ["Ga", 0.3333, 0.5, 0.1677], ["Ga", 0.5, 0.8333, 0.1677], ["Ga", 0.5, 0.3333, 0.1677], ["Ga", 0.6667, 0.6667, 0.1677], ["Ga", 0.8333, 1.0, 0.1677], ["Ga", 0.6667, 0.1667, 0.1677], ["Ga", 0.8333, 0.5, 0.1677], ["Ga", 0.0, 0.8333, 0.1677], ["Ga", 1.0, 0.3333, 0.1677], ["N", 0.0, 0.5, 0.1815], ["N", 0.1667, 0.8333, 0.1815], ["N", 0.0, 0.0, 0.1815], ["N", 0.1667, 0.3333, 0.1815], ["N", 0.3333, 0.6667, 0.1815], ["N", 0.3333, 0.1667, 0.1815], ["N", 0.5, 0.5, 0.1815], ["N", 0.6667, 0.8333, 0.1815], ["N", 0.5, 0.0, 0.1815], ["N", 0.6667, 0.3333, 0.1815], ["N", 0.8333, 0.6667, 0.1815], ["N", 0.8333, 0.1667, 0.1815], ["Ga", 0.0, 0.5, 0.2236], ["Ga", 0.1667, 0.8333, 0.2236], ["Ga", 0.0, 0.0, 0.2236], ["Ga", 0.1667, 0.3333, 0.2236], ["Ga", 0.3333, 0.6667, 0.2236], ["Ga", 0.3333, 0.1667, 0.2236], ["Ga", 0.5, 0.5, 0.2236], ["Ga", 0.6667, 0.8333, 0.2236], ["Ga", 0.5, 0.0, 0.2236], ["Ga", 0.6667, 0.3333, 0.2236], ["Ga", 0.8333, 0.6667, 0.2236], ["Ga", 0.8333, 0.1667, 0.2236], ["N", 0.1667, 0.6667, 0.2374], ["N", 0.3333, 1.0, 0.2374], ["N", 0.1667, 0.1667, 0.2374], ["N", 0.3333, 0.5, 0.2374], ["N", 0.5, 0.8333, 0.2374], ["N", 0.5, 0.3333, 0.2374], ["N", 0.6667, 0.6667, 0.2374], ["N", 0.8333, 1.0, 0.2374], ["N", 0.6667, 0.1667, 0.2374], ["N", 0.8333, 0.5, 0.2374], ["N", 0.0, 0.8333, 0.2374], ["N", 1.0, 0.3333, 0.2374], ["H", 0.3333, 1.0, 0.2594], ["H", 0.1667, 0.1667, 0.2594], ["H", 0.3333, 0.5, 0.2594], ["H", 0.5, 0.8333, 0.2594], ["H", 0.6667, 0.6667, 0.2594], ["H", 0.6667, 0.1667, 0.2594], ["H", 0.8333, 0.5, 0.2594], ["H", 0.0, 0.8333, 0.2594], ["H", 1.0, 0.3333, 0.2594], ["Lu", 0.5541, 0.5781, 0.7734], ["O", 0.0358, 0.7835, 0.7801], ["Zr", 0.2403, 0.1482, 0.7208], ["Zr", 0.8303, 0.3832, 0.7824], ["O", 0.0992, 0.5514, 0.9132], ["O", 0.6874, 0.5067, 0.6954], ["Lu", 0.6298, 0.9615, 0.6668], ["Lu", 0.8696, 0.7943, 0.8736], ["Lu", 0.1977, 0.4235, 0.7327], ["O", 0.9731, 0.5021, 0.813], ["O", 0.7945, 0.2281, 0.8564], ["O", 0.0255, 0.3301, 0.7016], ["O", 0.1941, 0.2462, 0.7556], ["O", 0.8295, 0.5065, 0.7495], ["O", 0.2732, 0.5863, 0.6981], ["O", 0.4102, 0.4226, 0.8662], ["Zr", 0.6544, 0.4916, 0.8383], ["O", 0.509, 0.0564, 0.869], ["O", 0.812, 0.133, 0.6432], ["O", 0.3111, 0.159, 0.9599], ["O", 0.1914, 0.8469, 0.6458], ["O", 0.0163, 0.5284, 0.6445], ["O", 0.1518, 0.32, 0.6416], ["O", 0.5098, 0.473, 0.9647], ["O", 0.1732, 0.242, 0.8138], ["O", 0.9608, 0.9642, 0.7618], ["Zr", 0.6015, 0.1636, 0.8313], ["O", 0.839, 0.4337, 0.9118], ["Lu", 0.6976, 0.2206, 0.8969], ["O", 0.6968, 0.3624, 0.6407], ["O", 0.9962, 1.0, 0.6444], ["Zr", 0.2768, 0.8861, 0.7705], ["O", 0.9844, 0.8523, 0.8335], ["Zr", 0.043, 0.7045, 0.8221], ["O", 0.871, 0.7826, 0.7082], ["Zr", 0.0048, 0.3645, 0.9362], ["Lu", 0.423, 0.8948, 0.924], ["O", 0.5067, 0.5194, 0.6456], ["Lu", 0.316, 0.4629, 0.6656], ["O", 0.2399, 0.1842, 0.9036], ["Zr", 0.5064, 0.6445, 0.8799], ["O", 0.6678, 0.3567, 0.8097], ["O", 0.7065, 0.7699, 0.9069], ["Lu", 0.9892, 0.1694, 0.6681], ["O", 0.141, 0.6918, 0.8582], ["Lu", 0.9875, 0.4852, 0.8697], ["O", 0.4552, 0.4527, 0.8097], ["O", 0.8759, 0.0285, 0.8165], ["O", 0.3776, 0.6325, 0.8437], ["Lu", 0.0064, 0.1718, 0.7803], ["O", 0.17, 0.3612, 0.9578], ["O", 0.0286, 0.0624, 0.7054], ["Lu", 0.4229, 0.7604, 0.7252], ["Lu", 0.3292, 0.3377, 0.9358], ["Lu", 0.8133, 0.0109, 0.9281], ["O", 0.5098, 0.0283, 0.6421], ["Lu", 0.3498, 0.2414, 0.789], ["O", 0.5416, 0.9568, 0.8201], ["Zr", 0.979, 0.6329, 0.9325], ["O", 0.9115, 0.2253, 0.9044], ["O", 0.5065, 0.3803, 0.7549], ["O", 0.8087, 0.0726, 0.7526], ["O", 0.4442, 0.7801, 0.891], ["O", 0.3874, 0.5881, 0.7528], ["Lu", 0.375, 0.1557, 0.8728], ["Zr", 0.6206, 0.3487, 0.7243], ["Zr", 0.8332, 0.4815, 0.6678], ["O", 0.6644, 0.6735, 0.8539], ["O", 0.397, 0.8673, 0.6869], ["Zr", 0.9306, 0.1544, 0.8548], ["O", 0.6633, 0.823, 0.9621], ["Zr", 0.2861, 0.4251, 0.8369], ["O", 0.2037, 0.7428, 0.7407], ["O", 0.4456, 0.1915, 0.7041], ["O", 0.1257, 0.8053, 0.9577], ["Zr", 0.8762, 0.8423, 0.7969], ["O", 0.9048, 0.0064, 0.8818], ["O", 0.6247, 0.7969, 0.706], ["O", 0.763, 0.3192, 0.6963], ["O", 0.9767, 0.4921, 0.9644], ["O", 0.6635, 0.8212, 0.6439], ["O", 0.284, 0.3309, 0.7022], ["O", 0.8133, 0.6371, 0.9588], ["O", 0.9887, 0.3461, 0.76], ["Zr", 0.3751, 0.047, 0.6702], ["O", 0.755, 0.1819, 0.7998], ["Zr", 0.647, 0.6553, 0.9429], ["O", 0.3913, 0.8349, 0.9701], ["Lu", 0.672, 0.6694, 0.673], ["O", 0.6895, 0.2413, 0.7494], ["O", 0.4682, 0.5434, 0.9175], ["Zr", 0.8469, 0.2398, 0.7235], ["O", 0.7945, 0.0664, 0.6981], ["O", 0.9916, 0.7874, 0.9081], ["O", 0.5972, 0.3187, 0.8672], ["O", 0.6838, 0.8128, 0.7764], ["O", 0.3288, 0.1523, 0.6436], ["Lu", 0.9846, 0.6987, 0.7345], ["Lu", 0.3677, 0.8237, 0.8503], ["O", 0.2024, 0.9701, 0.6978], ["Zr", 0.8362, 0.935, 0.7245], ["O", 0.2527, 0.8164, 0.8107], ["Lu", 0.1515, 0.9908, 0.9299], ["O", 0.0206, 0.656, 0.6909], ["O", 0.6336, 0.044, 0.9245], ["O", 0.8418, 0.6732, 0.6469], ["O", 0.4761, 0.9154, 0.7604], ["O", 0.3142, 0.9852, 0.9061], ["O", 0.854, 0.5827, 0.8547], ["O", 0.0889, 0.358, 0.8564], ["O", 0.75, 0.6328, 0.8008], ["O", 0.8649, 0.1881, 0.9603], ["Lu", 0.0217, 0.8619, 0.6712], ["O", 0.3997, 0.1438, 0.8253], ["Zr", 0.6511, 0.9778, 0.7839], ["Zr", 0.2022, 0.6873, 0.6703], ["O", 0.3111, 0.6401, 0.6422], ["O", 0.9794, 0.9991, 0.9556], ["O", 0.293, 0.0683, 0.759]]}, "definitions": "The barrier for holes is the channel's valence edge less the insulator's, and that for electrons is the insulator's conduction edge less the channel's. By our own rule, the glass's valence edge passes over one filled level for every 20 anions, which in oxides usually puts it 0.2 to 0.7 eV under the highest, and with nitrogen can put it further. Its conduction edge passes over up to as many empty levels that are spread over fewer than ten atoms.", "run_times": ["r²SCAN and HSE06 on the channel's crystal (4 atoms): 11 s on 16 vCPUs (Intel Xeon).", "melt, quench and vibrations of the glass with PET-MAD, 6 runs (99 atoms): 1,345 to 3,132 s each on 4 vCPUs (AMD EPYC, Intel Xeon).", "r²SCAN relaxation of the glass in the DFT code, 6 runs (99 atoms): 239 to 642 s each on 16 vCPUs (AMD EPYC, Intel Xeon).", "levels of the glass in the DFT code, once with HSE06 and twice with dielectric-dependent PBE0, 6 runs (99 atoms): 578 to 1,385 s each on 16 vCPUs (AMD EPYC, Intel Xeon).", "melt and quench of the insulator on the channel with PET-MAD, 10 runs (287 atoms): 1,192 to 1,655 s each on 16 vCPUs (AMD EPYC).", "r²SCAN relaxation of the stack in the DFT code, 10 runs (377 atoms): 521 to 1,500 s each on 16 vCPUs (Intel Xeon)."]}